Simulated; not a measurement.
{"material": "Pm-3m PrCd(100) on Fm-3m HoS(100)", "family": "joints between two conductors", "design": {"substrate": "HoS", "film": "PrCd", "fit": 1}, "method": "One abrupt interface between two stoichiometric slabs in vacuum, at 0 K, with the film strained to the substrate. Indices are on the axes of each space group's standard setting. Each crystal was relaxed beforehand in r²SCAN+rVV10 in VASP. The learned potential PET-MAD ranked its faces and endings, and with D3 chose the arrangement, and but for magnetic metals and some other magnets set the film's thinning and inner displacements and each slab's far face, which DFT holds as they are. r²SCAN+rVV10 in our DFT code (PAW, 480 eV, dipole correction) relaxed up to 6 Å on each side of the interface, and the same atoms of each slab alone, for up to three pairs of endings. The values are those of the pair with the highest work of separation less the cost of its two cuts, which is the potential's less what the bare slabs gain in DFT.", "check_against_measurements": {"summary": "The works were compared with published values for 30 pairs. The 6 pairs of solid elements, whose values rest on estimated surface energies, were 0.27 J/m² off (root mean square), but the 24 of a metal on a carbide, nitride or boride, mostly measured as liquid drops and then raised by 28% (the median by which the solid metals' calculated surface energies exceed their liquids' measured surface tensions), were 1.3 J/m² too high on average, and their differences hardly beat predicting none (1.15 against 1.26 J/m²). The work functions of 41 faces, nearly all of elements, were 0.31 eV off, and 0.11 eV too low on average. Works between other compounds, and the distance, are unchecked. About a fifth of the library was added after this comparison: most of its magnets, ordered alloys and semimetals, every crystal of over 24 atoms, and those with Pr, Nd or a noble gas.", "properties": {"work of separation": {"bar": "missed, with an error in a change of 1.18 J/m², against a bar of 0.45 and 1.44 for predicting no change", "least_change_taken_as_resolved": "1.45 J/m²"}, "contact potential": {"bar": "missed, with an error in a change of 0.41 eV, against a bar of 0.30 and 0.82 for predicting no change", "least_change_taken_as_resolved": "0.45 eV"}}}, "warnings": ["The 4f electrons of Pr and Ho are held in the core, as for a trivalent atom, by pslibrary's PAW files with an added f projector that was set by agreement with VASP.", "Nothing tests how far the two crystals would react in time, or whether this interface could be grown. Other faces, endings or oxygen contents can give very different values."], "caution": "Some of these results are doubtful; see the notes after them.", "substrate": {"formula": "HoS", "space_group": "Fm-3m", "lattice_lengths_A": [5.457, 5.457, 5.457], "face": "(100)", "cells_in_the_ending": 1, "outer_planes_before_relaxing": "HoS, HoS at 2.7 Å", "on_the_relaxed_bare_face": "each element's outermost atom lies at a depth of 0.0 Å for S and 0.4 Å for Ho", "bare_work_function_eV": 2.44}, "film": {"formula": "PrCd", "space_group": "Pm-3m", "lattice_lengths_A": [3.85, 3.85, 3.85], "face": "(100)", "cells_in_the_ending": 1, "outer_planes_before_relaxing": "Pr, Cd at 1.9 Å", "on_the_relaxed_bare_face": "each element's outermost atom lies at a depth of 0.0 Å for Pr and 1.8 Å for Cd", "note": "The lattice lengths are the unstrained crystal's, and the bare levels the strained film's.", "bare_work_function_eV": 2.89}, "fit": "1 cell of PrCd(100) on 1 of HoS(100), with [001] along [011], in 14.9 Å² and 16 atoms; the film is strained by +0.2% and +0.2% in the plane and −0.5% along its normal", "values": {"work_of_separation_J_per_m2": 1.87, "shortest_distance_across_A": 2.84, "contact_potential_eV": 0.45}, "standard_errors": {}, "definitions": {"work_of_separation_J_per_m2": "The energy to part the interface into two relaxed slabs, with the film still strained.", "shortest_distance_across_A": "The shortest distance between an atom of the substrate and one of the film.", "contact_potential_eV": "The film's work function less the substrate's, on the bare faces that join."}, "search": ["the learned potential PET-MAD, with D3's dispersion, relaxed 32 placings of 2 pairs of endings, and has a work of separation of 1.68 J/m² for this one", "HoS ends, before relaxing and in one cell of its face, in HoS, HoS at 2.7 Å", "PrCd ends, before relaxing and in one cell of its face, in Pr, Cd at 1.9 Å", "the potential has no spin, and was given Y in place of Ho and La in place of Pr"], "other_endings": ["in the same DFT with PrCd ending in Cd, Pr at 1.9 Å, which ranks 0.58 J/m² behind: contact potential +1.52 eV and work of separation 1.32 J/m², with a bare work function of 3.95 eV for PrCd and Cd–S nearest across (its joined cell's furthest atom, of Ho, moved 0.39 Å)"], "bonding": "shortest distance across 2.84 Å (Pr–S, the film's atom first); contacts within 1.17 times their covalent radii and 0.7 Å of both atoms' shortest: Pr–S 6.7 per nm² at 2.84 Å", "structure": {"cell_A": [[3.859, 0.0, 0.0], [0.0, 3.859, 0.0], [0.0, 0.0, 38.4]], "symbols": "Ho S Ho S Ho S Ho S Ho S Cd Pr Cd Pr Cd Pr", "substrate_atoms": 10, "positions_from_the_learned_potential_A": [[3.86, 0.0, 7.56], [1.93, 1.93, 7.25], [1.93, 1.93, 10.12], [3.86, 0.0, 10.2], [0.0, 0.0, 12.91], [1.93, 1.93, 12.91], [1.93, 1.93, 15.67], [3.86, 0.0, 15.7], [3.86, 3.86, 18.49], [1.93, 1.93, 18.39], [3.84, 3.84, 31.15], [1.91, 1.91, 29.29], [3.84, 3.85, 27.29], [1.92, 1.92, 25.31], [3.85, 3.85, 23.27], [1.92, 1.92, 21.29]], "relaxed_positions_A": [[3.86, 0.0, 7.56], [1.93, 1.93, 7.25], [1.93, 1.93, 10.12], [3.86, 0.0, 10.2], [0.0, 0.0, 12.91], [1.93, 1.93, 12.91], [1.93, 1.93, 15.65], [3.86, -0.0, 15.62], [3.86, 3.86, 18.29], [1.93, 1.93, 18.35], [3.85, 3.85, 30.83], [1.92, 1.92, 28.97], [3.85, 3.85, 26.97], [1.92, 1.93, 25.05], [3.85, 3.85, 23.15], [1.92, 1.93, 21.19]], "largest_force_eV_per_A": 0.013}, "notes_on_the_results": {"known_limit": "Where our DFT code holds a lanthanide's 4f shell in the core, it uses pslibrary's PAW files with an added f projector. That projector was set by agreement with VASP, so a repeat in VASP isn't wholly independent. "}, "run_times": ["structure search with the learned potential PET-MAD and D3 (16 atoms): 88 s on 16 vCPUs (Intel Xeon).", "r²SCAN+rVV10 relaxation of a slab in our DFT code, 3 runs (10 to 16 atoms): 35 to 54 s each on 16 vCPUs (AMD EPYC).", "r²SCAN+rVV10 single point of a slab in our DFT code, 3 runs (10 to 16 atoms): 12 to 61 s each on 16 vCPUs (AMD EPYC).", "r²SCAN+rVV10 relaxation of a slab in our DFT code, 2 runs (6 atoms): 13 to 38 s each on 16 vCPUs (AMD EPYC).", "r²SCAN+rVV10 single point of a slab in our DFT code, 2 runs (6 atoms): 14 to 26 s each on 16 vCPUs (AMD EPYC, Intel Xeon)."]}